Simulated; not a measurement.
{"formula": "La8Ge5Sb", "space_group": "I-4", "property": "Bader charges", "method": {"name": "r²SCAN, with Bader's analysis of the density", "program": "our DFT code", "known_error": "In our tests on over 100 crystals, our DFT code's and VASP's mean charges of an element differed by 0.01 e in the median, and by about 0.3 e at most, in perchlorates, where our DFT code's match a calculation with all the electrons."}, "notes": ["A Bader charge is not an oxidation state: in a salt it's usually smaller, and in an alloy it also counts how the atoms share the space.", "Our own script averages the atoms' charges, and gives any maximum of the density on a bond between two like atoms of a non-metal or metalloid to those atoms.", "Electrons between the atoms, as in an electride, count as an atom's unless the density has a maximum there.", "The values leave out spin–orbit coupling."], "values": {"mean_charges_e": {"La": 1.39, "Ge": -1.88, "Sb": -1.69}, "mean_basin_volumes_Å3": {"La": 25.1, "Ge": 36.0, "Sb": 41.0}}, "structure": {"cell": {"a": 9.472, "c": 9.415}, "sites": [["La", "8g", 0.0647, 0.313, 0.9376], ["La", "8g", 0.0689, 0.1737, 0.312], ["Ge", "2a", 0, 0, 0], ["Ge", "8g", 0.1266, 0.2493, 0.6245], ["Sb", "2c", 0, 0.5, 0.25]], "relaxed_in": "r²SCAN", "starting_structure": "a calculated one from the Alexandria database"}, "ground_state": {"method": "r²SCAN", "program": "our DFT code", "energy_above_hull_meV_per_atom": 4, "magnetic_order": "none"}, "run_times": {"this_property": ["Our DFT code, r²SCAN single point with Bader charges (14 atoms, 6×6×6 k-mesh): 26 s on 16 vCPUs (AMD EPYC)."]}}